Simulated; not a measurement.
{"formula": "LiInP2O7", "space_group": "P2_1", "property": "lattice thermal conductivity", "of": {"temperature_K": 600}, "method": {"name": "the phonons' Boltzmann equation with three-phonon, four-phonon and isotope scattering, and wave-like tunnelling between branches, on forces from r²SCAN", "program": "The DFT code, phono3py 4.13 and FourPhonon 1.3, with our own scripts for the force constants", "known_error": "In our test of r²SCAN near 300 K on 7 crystals with such strongly damped phonons, it was typically a factor of 1.4 from the measured value, and mostly too low."}, "notes": ["The crystal is taken as perfectly ordered, and any mixing of its elements on one kind of site, as in a solid solution, would usually lower the conductivity, and greatly if their masses differ widely.", "The conductivity is a mean over directions, for the perfect lattice as it is at 0 K, whether or not that survives to this temperature.", "The force constants were fitted to the forces in 142 randomly displaced supercells, with Born charges found by perturbation theory with r²SCAN.", "The strongest bonds set the cubic forces' share, which says little of a loosely held atom.", "The carriers' medians are weighted by the heat that each mode carries, and that of the free path needn't be the product of the other two. These medians follow whichever modes still carry the heat, so more scattering can raise them.", "Branches are counted from the lowest at each wavevector.", "The phonons' mesh has 315 wavevectors, and a listed mode's share of the heat is that of all its equivalent wavevectors together. The modes nearest Γ also stand for the longer waves that the mesh misses, so their shares, and those of the lowest frequencies, depend on the mesh. The four-phonon rates are sampled at random, so the lifetime and share of a mode that is scattered mostly that way can be far off.", "Tunnelling between branches is in the conductivity, and is left out of the shares of the heat and of the medians.", "An element's sites are numbered in the order in which the structure lists them.", "Wavevectors q are in the reciprocal axes of the conventional cell.", "The remaining notes are on the crystal's structure and ground state.", "The gap in r²SCAN is typically 20 to 30% too narrow, by our tests."], "caution": "Some of these results are doubtful; see the notes after them.", "values": {"conductivity_W_per_m_K": 1.6, "conductivity_by_axis_W_per_m_K": {"a": 1.6, "b": 1.6, "c": 1.6}, "principal_conductivities_W_per_m_K": [1.3, 1.6, 1.8], "isotopically_pure_conductivity_W_per_m_K": 1.6, "conductivity_in_100_nm_grains_W_per_m_K": 1.4, "conductivity_by_axis_within_one_100_nm_grain_W_per_m_K": {"a": 1.4, "b": 1.4, "c": 1.4}, "frequency_below_which_heat_is_carried_in_100_nm_grains_cm-1": {"50%": 55, "90%": 255}, "percent_of_heat_by_the_lowest_three_branches_in_100_nm_grains": 74, "lattice_thermal_diffusivity_mm2_per_s": 0.56, "isochoric_heat_capacity_MJ_per_m3_K": 2.82, "heat_carriers": {"median_free_path_nm": 15, "median_speed_km_per_s": 3.2, "median_lifetime_ps": 4.0, "percent_of_heat_capacity_that_carries_half_the_heat": 0.31}, "frequency_below_which_heat_is_carried_cm-1": {"50%": 49, "90%": 184}, "percent_of_heat_by_frequency_cm-1": {"0 to 50": 51, "50 to 100": 31, "100 to 150": 6, "150 to 200": 3, "200 to 250": 1, "250 to 300": 1, "300 to 350": 1, "350 to 400": 1, "400 to 450": 1, "over 450": 5}, "percent_of_heat_by_branch": {"1": 25, "2": 34, "3": 20, "4": 2, "5": 1, "6": 1, "7 to 66": 16}, "modes_that_carry_the_most_heat": [{"branch": 2, "at": "q = (0, 1/5, 0)", "equivalent_wavevectors": 2, "frequency_cm-1": 33, "speed_km_per_s": 4.1, "lifetime_ps": 14, "percent_of_heat": 4.1}, {"branch": 1, "at": "q = (1/9, 0, 0)", "equivalent_wavevectors": 2, "frequency_cm-1": 24, "speed_km_per_s": 3.3, "lifetime_ps": 20, "percent_of_heat": 3.8}, {"branch": 3, "at": "q = (0, 0, 1/7)", "equivalent_wavevectors": 2, "frequency_cm-1": 41, "speed_km_per_s": 5.8, "lifetime_ps": 7.3, "percent_of_heat": 3.6}, {"branch": 3, "at": "q = (0, 1/5, 0)", "equivalent_wavevectors": 2, "frequency_cm-1": 44, "speed_km_per_s": 5.0, "lifetime_ps": 7.5, "percent_of_heat": 3.5}, {"branch": 2, "at": "q = (0, 1/5, 1/7)", "equivalent_wavevectors": 4, "frequency_cm-1": 36, "speed_km_per_s": 3.3, "lifetime_ps": 10, "percent_of_heat": 3.2}, {"branch": 1, "at": "q = (0, 1/5, 0)", "equivalent_wavevectors": 2, "frequency_cm-1": 28, "speed_km_per_s": 3.5, "lifetime_ps": 13, "percent_of_heat": 3.0}, {"branch": 2, "at": "q = (1/9, 0, 0)", "equivalent_wavevectors": 2, "frequency_cm-1": 29, "speed_km_per_s": 3.4, "lifetime_ps": 15, "percent_of_heat": 3.0}, {"branch": 3, "at": "q = (1/9, 1/5, 0)", "equivalent_wavevectors": 4, "frequency_cm-1": 62, "speed_km_per_s": 5.2, "lifetime_ps": 3.5, "percent_of_heat": 2.7}], "heat_capacity_weighted_anharmonic_linewidth_percent_of_frequency": 6.3, "that_linewidth_without_four_phonon_scattering_percent": 3.5, "cubic_forces_at_classical_thermal_displacements_percent_of_harmonic": 19, "four_phonon_percent_of_heat_carrying_phonons_scattering": 37, "tunnelling_percent_of_conductivity": 35}, "structure": {"cell": {"a": 4.915, "b": 8.461, "c": 7.098, "beta": 109.65}, "sites": [["Li", "2a", 0.1883, 0, 0.1676], ["In", "2a", 0.2165, 0.3579, 0.2326], ["P", "2a", 0.2012, 0.0706, 0.5776], ["P", "2a", 0.4039, 0.6771, 0.0314], ["O", "2a", 0.0682, 0.5444, 0.3697], ["O", "2a", 0.1377, 0.1524, 0.3766], ["O", "2a", 0.2101, 0.8226, 0.9934], ["O", "2a", 0.2336, 0.5234, 0.0047], ["O", "2a", 0.3658, 0.9183, 0.5802], ["O", "2a", 0.3915, 0.1751, 0.0885], ["O", "2a", 0.4051, 0.1939, 0.7365]], "relaxed_in": "r²SCAN", "starting_structure": "a calculated one from the Materials Project"}, "ground_state": {"method": "r²SCAN", "program": "dft", "energy_above_hull_meV_per_atom": 0, "magnetic_order": "none"}, "notes_on_the_results": {"notes": ["The direction of the lowest principal value lies 33° from the normal to b and c.", "The conductivity would be 52% higher without four-phonon scattering, and unchanged in the relaxation-time approximation.", "Our own correction for the longest sound waves, which phono3py's mesh samples poorly, gives 13% of the conductivity.", "The grains' walls are taken to scatter every phonon. The conductivity in grains includes 0.55 W/(m K) of tunnelling, which was calculated again with the walls' scattering added to the modes' widths. The values by axis within one grain include tunnelling.", "Tunnelling isn't calculated again for the mean values without four-phonon scattering and with one isotope of each element, but is held at 0.55 W/(m K).", "By the fitted force constants, the lowest optical mode at Γ is 87 cm⁻¹, with 51% of its kinetic energy on O (13% on O6), 24% on In and 24% on P (13% on P1 and 11% on P2); and the lowest mode of the waves that double the cell, at q = (0, 0, 1/2), is 54 cm⁻¹, moving the atoms mostly along a, with 39% of its kinetic energy on O, 38% on In and 21% on P (11% on P2). A mode can be low because its atoms are heavy, so these shares needn't show which atom is held most loosely.", "At 600 K its phonons are strongly damped. Heat then also shifts their frequencies, which is left out, and can change the value by a third or more.", "A separate calculation of its harmonic spectrum, by frozen waves, found no imaginary mode at its own wavevectors."]}, "run_times": {"this_property": ["Drawing of randomly displaced supercells: 4 s on 4 vCPUs (AMD EPYC).", "r²SCAN single point, 130 runs: from 6 s (88 atoms, 3 k-points) to 23 s (110 atoms, 2×2×2 k-mesh) on 16 vCPUs (AMD EPYC), summing to 25 min.", "r²SCAN single point, 16 runs (66 atoms, 4 k-points): 16 to 18 s each on 4 vCPUs (AMD EPYC), summing to 4.5 min.", "r²SCAN DFPT permittivity and Born charges with their ground state (22 atoms, 40 k-points, further k-points of its own for the field's response): 16 s on 16 vCPUs (AMD EPYC).", "phono3py and FourPhonon, phonon Boltzmann transport with three-phonon scattering and randomly sampled four-phonon processes, after a fit of force constants to given forces (22 atoms, 315 three-phonon q-points): 32 min on 16 vCPUs (AMD EPYC).", "Together these used 16 vCPU-hours."]}}